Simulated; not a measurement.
{"material": "P6₃/mmc Tm(10-10) on Fd-3m YNi₂(100)", "family": "joints between two conductors", "design": {"substrate": "YNi2", "film": "Tm", "fit": 1}, "method": "One abrupt interface between two stoichiometric slabs in vacuum, at 0 K, with the film strained to the substrate. Indices are on the axes of each space group's standard setting. Each crystal was relaxed beforehand in r²SCAN+rVV10 in VASP. The learned potential PET-MAD ranked its faces and endings, and with D3 chose the arrangement, and but for magnetic metals and some other magnets set the film's thinning and inner displacements and each slab's far face, which DFT holds as they are. r²SCAN+rVV10 in our DFT code (PAW, 480 eV, dipole correction) relaxed up to 6 Å on each side of the interface, and the same atoms of each slab alone, for up to three pairs of endings. The values are those of the pair with the highest work of separation less the cost of its two cuts, which is the potential's less what the bare slabs gain in DFT.", "check_against_measurements": {"summary": "The works were compared with published values for 30 pairs. The 6 pairs of solid elements, whose values rest on estimated surface energies, were 0.27 J/m² off (root mean square), but the 24 of a metal on a carbide, nitride or boride, mostly measured as liquid drops and then raised by 28% (the median by which the solid metals' calculated surface energies exceed their liquids' measured surface tensions), were 1.3 J/m² too high on average, and their differences hardly beat predicting none (1.15 against 1.26 J/m²). The work functions of 41 faces, nearly all of elements, were 0.31 eV off, and 0.11 eV too low on average. Works between other compounds, and the distance, are unchecked. About a fifth of the library was added after this comparison: most of its magnets, ordered alloys and semimetals, every crystal of over 24 atoms, and those with Pr, Nd or a noble gas.", "properties": {"work of separation": {"bar": "missed, with an error in a change of 1.18 J/m², against a bar of 0.45 and 1.44 for predicting no change", "least_change_taken_as_resolved": "1.45 J/m²"}, "contact potential": {"bar": "missed, with an error in a change of 0.41 eV, against a bar of 0.30 and 0.82 for predicting no change", "least_change_taken_as_resolved": "0.45 eV"}}}, "known_limit": "Where our DFT code holds a lanthanide's 4f shell in the core, it uses pslibrary's PAW files with an added f projector. That projector was set by agreement with VASP, so a repeat in VASP isn't wholly independent.", "warnings": ["The 4f electrons of Tm are held in the core, as for a trivalent atom, by pslibrary's PAW files with an added f projector that was set by agreement with VASP.", "Nothing tests whether the two crystals would react, or whether this interface could be grown. Other faces, endings or oxygen contents can give very different values."], "substrate": {"formula": "YNi2", "space_group": "Fd-3m", "lattice_lengths_A": [7.101, 7.101, 7.101], "face": "(100)", "cells_in_the_ending": 1, "outer_planes_before_relaxing": "Ni₂, Y at 0.9 Å, Ni₂ at 1.8 Å, Y at 2.7 Å", "bare_work_function_eV": 3.98}, "film": {"formula": "Tm", "space_group": "P6_3/mmc", "lattice_lengths_A": [3.548, 3.548, 5.491], "face": "(10-10)", "cells_in_the_ending": 1, "outer_planes_before_relaxing": "Tm, Tm at 1.0 Å", "note": "The lattice lengths are the unstrained crystal's, and the bare levels the strained film's.", "bare_work_function_eV": 3.56}, "fit": "4 cells of Tm(10-10) on 3 of YNi₂(100), with [1-210] along [001], in 75.6 Å² and 95 atoms; the film is strained by +0.1% and −3.0% in the plane and +1.0% along its normal", "values": {"work_of_separation_J_per_m2": 3.07, "shortest_distance_across_A": 2.4, "contact_potential_eV": -0.42}, "standard_errors": {}, "definitions": {"work_of_separation_J_per_m2": "The energy to part the interface into two relaxed slabs, with the film still strained.", "shortest_distance_across_A": "The shortest distance between an atom of the substrate and one of the film.", "contact_potential_eV": "The film's work function less the substrate's, on the bare faces that join."}, "search": ["the learned potential PET-MAD, with D3's dispersion, relaxed 32 placings of 2 pairs of endings, and has a work of separation of 3.05 J/m² for this one", "YNi₂ ends, before relaxing and in one cell of its face, in Ni₂, Y at 0.9 Å, Ni₂ at 1.8 Å, Y at 2.7 Å", "Tm ends, before relaxing and in one cell of its face, in Tm, Tm at 1.0 Å", "the potential has no spin, and was given Y in place of Tm"], "other_endings": ["in the same DFT with YNi₂ ending in Y, Ni₂ at 0.9 Å, Y at 1.8 Å, Ni₂ at 2.7 Å, which ranks 0.90 J/m² behind: contact potential +0.73 eV and work of separation 2.14 J/m² (its joined cell's furthest atom, of Y, moved 2.60 Å; less sure, for a rearranged joined cell, a rearranged bare slab and a slab that may have changed form)"], "bonding": "shortest distance across 2.40 Å (Tm–Ni, the film's atom first); contacts within 1.17 times their covalent radii and 0.7 Å of both atoms' shortest: Tm–Ni 25.1 per nm² at 2.40–3.32 Å, Tm–Y 6.6 per nm² at 3.16–3.45 Å", "structure": {"cell_A": [[5.021, 5.021, 0.0], [-10.042, 5.021, 0.0], [0.0, 0.0, 38.4]], "symbols": "Y Ni Ni Y Ni Ni Y Ni Ni Y Ni Ni Y Ni Ni Y Ni Ni Y Ni Ni Y Ni Ni Y Ni Ni Y Ni Ni Y Ni Ni Y Ni Ni Y Ni Ni Y Ni Ni Y Ni Ni Y Ni Ni Y Ni Ni Y Ni Ni Y Ni Ni Y Ni Ni Y Ni Ni Tm Tm Tm Tm Tm Tm Tm Tm Tm Tm Tm Tm Tm Tm Tm Tm Tm Tm Tm Tm Tm Tm Tm Tm Tm Tm Tm Tm Tm Tm Tm Tm", "substrate_atoms": 63, "positions_from_the_learned_potential_A": [[-5.02, 7.53, 7.26], [-2.51, 6.26, 8.3], [-7.53, 3.78, 8.29], [-5.02, 5.01, 9.15], [-3.79, 7.53, 9.93], [-1.23, 7.53, 9.93], [-2.51, 5.02, 10.88], [-5.02, 8.78, 11.74], [-5.02, 6.28, 11.74], [-2.51, 7.53, 12.62], [-1.26, 5.02, 13.51], [-3.77, 5.02, 13.51], [-5.02, 7.52, 14.4], [-2.56, 6.27, 15.27], [-7.53, 3.77, 15.31], [-4.98, 5.07, 16.25], [-3.75, 7.51, 17.13], [-1.36, 7.44, 17.01], [-2.55, 4.39, 18.22], [-4.99, 8.84, 18.92], [-5.06, 6.45, 18.9], [0.01, 2.5, 7.26], [-7.53, 6.26, 8.3], [2.51, 3.78, 8.29], [-5.02, 10.04, 9.15], [1.23, 2.51, 9.93], [-6.25, 7.53, 9.93], [-7.53, 5.02, 10.88], [0.0, 3.76, 11.74], [0.0, 1.26, 11.74], [2.51, 2.51, 12.62], [-6.28, 5.02, 13.51], [-8.79, 5.02, 13.51], [0.03, 2.49, 14.38], [-7.48, 6.3, 15.31], [2.55, 3.8, 15.26], [-4.94, 9.98, 16.17], [1.35, 2.65, 17.0], [-6.29, 7.64, 17.12], [-7.46, 5.1, 18.11], [-0.04, 3.71, 18.75], [0.19, 1.29, 18.5], [0.01, 7.53, 7.26], [2.51, 6.26, 8.3], [-2.51, 3.78, 8.29], [0.0, 5.01, 9.15], [-3.79, 2.51, 9.93], [-1.23, 2.51, 9.93], [2.51, 5.02, 10.88], [-5.02, 3.76, 11.74], [0.0, 6.28, 11.74], [-2.51, 2.51, 12.62], [3.77, 5.02, 13.51], [1.26, 5.02, 13.51], [-5.04, 2.54, 14.39], [2.52, 6.26, 15.22], [-2.54, 3.76, 15.27], [-0.09, 5.01, 16.14], [-3.87, 2.42, 16.91], [-1.17, 2.48, 16.89], [2.51, 5.34, 17.94], [-5.11, 3.49, 18.68], [-0.14, 6.1, 18.74], [-3.93, 9.01, 31.14], [0.46, 2.11, 29.96], [-5.18, 7.76, 27.99], [-0.79, 0.85, 26.86], [-3.98, 9.03, 24.77], [0.51, 2.14, 23.66], [-5.16, 7.78, 21.58], [-0.73, 0.94, 20.74], [-0.17, 5.25, 31.14], [-5.81, 3.36, 29.96], [-1.42, 3.99, 27.99], [-2.05, 7.13, 26.86], [-0.15, 5.25, 24.79], [-5.85, 3.27, 23.65], [-1.19, 4.19, 21.44], [-2.33, 7.27, 19.84], [-6.44, 6.5, 31.14], [2.97, 4.62, 29.96], [-7.69, 5.25, 27.99], [1.72, 3.36, 26.86], [-6.42, 6.46, 24.74], [2.88, 4.62, 23.56], [-7.75, 5.18, 21.68], [2.1, 2.99, 19.98], [-2.68, 2.74, 31.14], [-3.3, 5.87, 29.96], [1.09, 6.5, 27.99], [-4.56, 4.62, 26.86], [-2.66, 2.75, 24.6], [-3.24, 5.92, 23.67], [1.06, 6.59, 21.16], [-4.66, 4.73, 20.83]], "relaxed_positions_A": [[-5.02, 7.53, 7.26], [-2.51, 6.26, 8.3], [-7.53, 3.78, 8.29], [-5.02, 5.01, 9.15], [-3.79, 7.53, 9.93], [-1.23, 7.53, 9.93], [-2.51, 5.02, 10.88], [-5.02, 8.78, 11.74], [-5.02, 6.28, 11.74], [-2.51, 7.53, 12.62], [-1.26, 5.02, 13.51], [-3.77, 5.02, 13.51], [-5.02, 7.51, 14.4], [-2.55, 6.26, 15.31], [-7.52, 3.77, 15.34], [-5.01, 5.06, 16.25], [-3.73, 7.48, 17.16], [-1.36, 7.45, 17.07], [-2.57, 4.53, 18.17], [-4.93, 8.85, 18.93], [-5.07, 6.47, 18.93], [0.01, 2.5, 7.26], [-7.53, 6.26, 8.3], [2.51, 3.78, 8.29], [-5.02, 10.04, 9.15], [1.23, 2.51, 9.93], [-6.25, 7.53, 9.93], [-7.53, 5.02, 10.88], [0.0, 3.76, 11.74], [0.0, 1.26, 11.74], [2.51, 2.51, 12.62], [-6.28, 5.02, 13.51], [-8.79, 5.02, 13.51], [0.02, 2.48, 14.38], [-7.48, 6.29, 15.33], [2.54, 3.79, 15.28], [-4.94, 9.97, 16.17], [1.35, 2.64, 17.02], [-6.28, 7.64, 17.13], [-7.46, 5.13, 18.16], [-0.04, 3.72, 18.73], [0.17, 1.3, 18.52], [0.01, 7.53, 7.26], [2.51, 6.26, 8.3], [-2.51, 3.78, 8.29], [0.0, 5.01, 9.15], [-3.79, 2.51, 9.93], [-1.23, 2.51, 9.93], [2.51, 5.02, 10.88], [-5.02, 3.76, 11.74], [0.0, 6.28, 11.74], [-2.51, 2.51, 12.62], [3.77, 5.02, 13.51], [1.26, 5.02, 13.51], [-5.04, 2.54, 14.39], [2.51, 6.26, 15.24], [-2.54, 3.76, 15.27], [-0.08, 5.02, 16.13], [-3.86, 2.43, 16.94], [-1.19, 2.49, 16.91], [2.51, 5.31, 17.97], [-5.09, 3.47, 18.75], [-0.17, 6.1, 18.78], [-3.93, 9.03, 30.78], [0.47, 2.12, 29.6], [-5.18, 7.77, 27.62], [-0.79, 0.87, 26.5], [-3.96, 9.05, 24.5], [0.52, 2.16, 23.5], [-5.16, 7.81, 21.48], [-0.7, 0.89, 20.72], [-0.16, 5.26, 30.78], [-5.81, 3.38, 29.6], [-1.41, 4.01, 27.62], [-2.04, 7.14, 26.5], [-0.14, 5.27, 24.52], [-5.84, 3.29, 23.49], [-1.18, 4.17, 21.29], [-2.31, 7.31, 19.88], [-6.44, 6.52, 30.78], [2.98, 4.63, 29.6], [-7.69, 5.26, 27.62], [1.73, 3.38, 26.5], [-6.41, 6.48, 24.47], [2.87, 4.64, 23.39], [-7.74, 5.21, 21.6], [1.99, 3.01, 20.07], [-2.67, 2.75, 30.78], [-3.3, 5.89, 29.6], [1.1, 6.52, 27.62], [-4.55, 4.63, 26.5], [-2.64, 2.78, 24.34], [-3.22, 5.92, 23.47], [1.05, 6.64, 21.05], [-4.66, 4.79, 20.8]], "largest_force_eV_per_A": 0.068}, "run_times": ["structure search with the learned potential PET-MAD and D3 (95 atoms): 193 s on 16 vCPUs (Intel Xeon).", "r²SCAN+rVV10 relaxation of a slab in our DFT code, 5 runs (32 to 95 atoms): 121 to 606 s each on 16 vCPUs (AMD EPYC, Intel Xeon).", "r²SCAN+rVV10 single point of a slab in our DFT code, 5 runs (32 to 95 atoms): 196 to 318 s each on 16 vCPUs (AMD EPYC, Intel Xeon)."]}